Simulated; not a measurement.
{"formula": "SrAs3", "space_group": "C2/m", "property": "Seebeck coefficient against doping and temperature", "of": {"carriers": "holes"}, "method": {"name": "Boltzmann equation at a constant relaxation time, on HSE06's bands with spin–orbit coupling, as our own script fitted them to its levels and r²SCAN's", "program": "The DFT code and BoltzTraP2 26.3.1", "known_error": "In our tests on five undoped semimetals at 300 K, it had the wrong sign in two, and missed the measured coefficients by 8 to 79 μV/K, while it gave another, Fe₂VAl, a false gap of about 1 eV. In later tests with the DFT code on ScAs and WSi₂, whose bands overlap by over 1 eV, it had the right signs, and missed their small coefficients by up to 7 μV/K. Our only test on a doped crystal whose bands overlap by over 0.1 eV in r²SCAN was Cu₃SbSe₄, which is really a semiconductor, and there it missed measured coefficients by up to 370 μV/K."}, "notes": ["BoltzTraP2 interpolated the bands from 683 k-points that symmetry leaves distinct, and misses further points near the edges by about 2 meV.", "The undoped values hang on the gap, and the coefficient above all on the assumption that electrons and holes have the same relaxation time.", "Each mass is that of one parabolic band with as many holes and the same conductivity or Seebeck coefficient. Those are of the holes alone, and count the undoped crystal's own among them.", "While one sign of carrier conducts, the coefficient depends on how the relaxation time changes with energy, and not on its length. The second set of values has scattering in proportion to the density of states, which in doped crystals missed measurements by more, nearly always falling short, and sometimes had the wrong sign.", "Doping only moves the Fermi level in the static crystal's bands, which is crude at 10²¹ per cm³. Phonon drag and polarons are left out, and whether the crystal can be so doped or so heated isn't calculated."], "caution": "Some of these results are doubtful; see the notes after them.", "structure": {"cell": {"a": 9.61, "b": 7.674, "c": 5.88, "beta": 112.77}, "sites": [["Sr", "4i", 0.1634, 0, 0.3344], ["As", "4i", 0.4962, 0, 0.7873], ["As", "8j", 0.1387, 0.2324, 0.8059]], "relaxed_in": "r²SCAN+rVV10", "starting_structure": "a calculated one from the Materials Project"}, "values": {"seebeck_coefficient_microvolt_per_K": null}, "ground_state": {"method": "r²SCAN+rVV10", "program": "dft", "energy_above_hull_meV_per_atom": 0, "magnetic_order": "none"}, "notes_on_the_results": {"notes": ["The fit to HSE06's levels misses by more than our check allows. So the figures are only a guide, and aren't counted as this crystal's values.", "The bands are r²SCAN's, corrected by a fit to HSE06's own levels at 64 k-points. Near the edges the fit misses a point that is left out of it by about 30 meV, on average.", "The bands have a gap of 0.02 eV, against an overlap of 0.23 eV in r²SCAN with spin–orbit coupling. A narrow gap or an overlap can change much with the method, and these results with it. HSE06 was made self-consistent on a thin k-mesh, which can widen a narrow gap by about 0.05 eV.", "Within 0.3 eV of their top, the valence bands have maxima at a point near k = (0.06, 0, −0.39) (2 valleys) and at Γ (one valley, 0.07 eV lower). Here k is in the reciprocal axes of the conventional cell. Near the conduction band's bottom the fit misses one of HSE06's own levels by 42 meV. Valleys with a barrier of under 15 meV between them count as one.", "If the real crystal has a gap, even HSE06 may leave it too narrow or closed, since the structure was relaxed without one, which can move the bonds that set it.", "The undoped crystal's own electrons and holes change the coefficient by 10 μV/K or more up to 10¹⁹ per cm³ at 300 K, up to 10²⁰ at 600 K and up to 10²⁰ at 900 K, and the second set's often at heavier doping and lower temperature too. Those values hang on the gap, and on giving electrons and holes the same relaxation time.", "A null Seebeck coefficient at one doping is where the Fermi level would lie over 0.5 eV beyond the gap, which wasn't calculated.", "The values without an axis are for grains of all orientations side by side. In so low a symmetry the axes are the conductivity's principal ones, which are found anew at each doping and temperature. It can conduct under 5% as well along the third as it does at best, so the coefficient there is of little use, and a few carriers of the other sign can set it.", "The highest power factor is sought among the dopings of 10¹⁷ to 10²¹ per cm³ that give the coefficient the carriers' own sign, and leave the Fermi level within 0.5 eV of the gap. At 900 K its coefficient is under 100 μV/K in size, so the carriers' own conduction of heat would leave a poor thermoelectric."]}, "run_times": {"this_property": ["r²SCAN single point (8 atoms, 48 k-points): 7 s on 4 vCPUs (AMD EPYC).", "r²SCAN single point (8 atoms, 500 k-points): 12 s on 16 vCPUs (AMD EPYC).", "r²SCAN single point with band energies (8 atoms, 245 k-points, bands at 310 k-points): 18 s on 16 vCPUs (AMD EPYC).", "r²SCAN single point with band energies, 2 runs (8 atoms, 245 k-points): 17 s (bands at 10 k-points) and 18 s (bands at 24 k-points) on 4 vCPUs (AMD EPYC).", "r²SCAN+SOC single point with band energies, 10 runs (8 atoms, 288 k-points): from 22 s (bands at 10 k-points) to 46 s (bands at 125 k-points) on 16 vCPUs (AMD EPYC), summing to 5.7 min.", "Gaussian-process model of a hybrid's correction to the bands, 5 runs: 1 s each on 4 vCPUs (Intel Xeon), summing to 5 s.", "HSE06+SOC single point with band energies, 4 runs (8 atoms, 3×3×3 k-mesh, light settings): from 74 s to 97 s (both of those: bands at 12 k-points) on 16 vCPUs (AMD EPYC), summing to 5.7 min.", "BoltzTraP2, band interpolation and Boltzmann transport (8 atoms, 4 bands, 683 irreducible k-points): 25 s on 4 vCPUs (Intel Xeon).", "BoltzTraP2, band interpolation and search for valleys (8 atoms, 4 bands, 683 irreducible k-points): 23 s on 4 vCPUs (Intel Xeon).", "Together these used 3.3 vCPU-hours."]}}